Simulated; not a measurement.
{"formula": "La3RuGe", "space_group": "Pm", "property": "plasma frequency and Fermi velocity", "method": {"name": "r²SCAN", "program": "The DFT code and BoltzTraP2 26.3.1", "known_error": "In our tests on 28 metals, its plasma frequencies missed the measured ones by 13% in the median and were mostly too high, most of all in the magnets Fe and FeSn, at 1.7 and 2.6 times the measured."}, "notes": ["BoltzTraP2 interpolated the bands from 570 irreducible k-points. The sums over the Fermi surface are at 300 K, without spin–orbit coupling. The plasma frequency is Drude's, unscreened. All electrons are taken to have one mean free path λ, which isn't calculated. Correlations that make electrons heavier are left out.", "These are the figures of the magnetic order that is given, and can change much with that order.", "The remaining notes are on the crystal's structure and ground state.", "The crystal's structure is within 0.1 Å of space group Amm2."], "caution": "The crystal's structure or ground state is in some doubt; see the notes after the results.", "structure": {"cell": {"a": 8.17, "b": 4.805, "c": 8.189, "beta": 117.83}, "sites": [["La", "1a", 0, 0, 0], ["La", "1a", 0.1499, 0, 0.5571], ["La", "1a", 0.5575, 0, 0.1478], ["La", "1b", 0.3068, 0.5, 0.3056], ["La", "1b", 0.5855, 0.5, 0.838], ["La", "1b", 0.8368, 0.5, 0.5849], ["Ru", "1a", 0.417, 0, 0.4149], ["Ru", "1a", 0.7203, 0, 0.7225], ["Ge", "1b", 0.2403, 0.5, 0.888], ["Ge", "1b", 0.8891, 0.5, 0.2414]], "relaxed_in": "r²SCAN", "starting_structure": "a calculated one from the Open Quantum Materials Database"}, "values": {"plasma_frequency_eV": 1.43, "rms_fermi_velocity_1e5_m_per_s": 1.9, "resistivity_times_mean_free_path_1e-16_ohm_m2": 50.1, "lowest_plasma_frequency_eV": 1.39, "highest_plasma_frequency_eV": 1.48, "resistivity_times_mean_free_path_along_best_axis_1e-16_ohm_m2": 48.6, "resistivity_times_mean_free_path_along_worst_axis_1e-16_ohm_m2": 52.5, "spin_polarisation_of_current_percent": 1}, "ground_state": {"method": "r²SCAN", "program": "dft", "energy_above_hull_meV_per_atom": 31, "magnetic_order": "ferromagnetic", "kind_of_order_is_decided_in_this_method": false}, "notes_on_the_results": {"notes": ["The plasma frequency is 1.48 eV at 3° from [101], 1.41 at 3° from [10−1] and 1.39 along b, with a root mean square of 1.43.", "The resistivity times λ is 48.6 × 10⁻¹⁶ Ω m² at 18° from the normal to the bc plane, 49.5 at 18° from c and 52.5 along b, with a harmonic mean of 50.1.", "The mean plasma frequency is 1.01 eV for the majority spin and 1.01 eV for the minority spin, which add in squares. In these sums the two spins have 0.31 and 0.30 states per eV and atom, with root-mean-square velocities of 1.88 and 1.92 × 10⁵ m/s. With one relaxation time, the current's spin polarisation is 1%, in favour of the majority spin.", "The remaining notes are on the crystal's structure and ground state.", "DFT often gives a metal weak moments that the real one lacks, so this one's may not be real."]}, "run_times": {"this_property": ["r²SCAN single point with band energies, 5 runs (10 atoms, 300 k-points, spin-polarised): from 91 s (bands at 88 k-points) to 2.5 min (bands at 320 k-points) on 16 vCPUs (AMD EPYC), summing to 11 min.", "BoltzTraP2, band interpolation and Boltzmann transport, 3 runs (10 atoms, 12 bands): from 3 s (88 irreducible k-points) to 4 s (570 irreducible k-points) on 4 vCPUs (Intel Xeon), summing to 10 s.", "Together these used 2.8 vCPU-hours."]}}